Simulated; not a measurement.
{"formula": "C9H6IN", "space_group": "P2_1/c", "property": "orbital make-up of the electronic states", "method": {"name": "r²SCAN+rVV10, with Löwdin's projections of the states", "program": "our DFT code", "known_error": "In our tests on 61 crystals, our DFT code and VASP agreed within 0.05 eV on a centre and 1 point on a share nine times in ten, but another choice of orbitals often changes a share by 10 to 60% of itself, and typically moves a centre by 0.1 eV, or by 0.3 for an early metal's d and 0.7 for a metal's p."}, "notes": ["Our DFT code projects the states on free atoms' orbitals, made orthogonal by Löwdin's method, and our own script averages over energy, so counts and shares are approximate.", "A shell's centre is the mean energy of the middle 80% of its filled states, over all its element's atoms, and its marks are the means around their 10% and 90% points. Its count includes its share of the bonds, so a formally empty shell has one too.", "Energies are from the valence-band top, and states are counted down to −12 eV. A shell may have gaps between its marks, so its centre is a mean and needn't be a level. Weight in a distant band can pull a mark far out, and the centre too.", "The shares of the highest filled and the lowest empty state are means over any states that are degenerate with them. Those within 0.3 eV can differ, since a flatter band nearby can outweigh that state.", "The rest of the states lies in shells that aren't named, such as most elements' outer s, or in no orbital, as between the atoms.", "These states are calculated without spin–orbit coupling, which would split I 5p.", "The remaining notes are on the crystal's structure and ground state.", "In a crystal of molecules, the gap in r²SCAN+rVV10 was typically 35 to 45% narrower than by G₀W₀ in our tests."], "caution": "Some of these results are doubtful; see the notes after them.", "values": {"filled_shells": {"C 2p": {"electrons_per_atom": 2.8, "centre_eV": -5.04, "lower_mark_eV": -9.6, "upper_mark_eV": -1.2}, "H 1s": {"electrons_per_atom": 0.7, "centre_eV": -6.07, "lower_mark_eV": -10.1, "upper_mark_eV": -3.5}, "N 2p": {"electrons_per_atom": 3.6, "centre_eV": -3.8, "lower_mark_eV": -9.4, "upper_mark_eV": -0.8}, "I 5p": {"electrons_per_atom": 4.9, "centre_eV": -1.79, "lower_mark_eV": -4.5, "upper_mark_eV": -0.6}}, "shares_within_0.3_eV_of_the_valence_band_top_percent": {"I 5p": 49, "C 2p": 42, "N 2p": 8, "the rest": 1}, "shares_within_0.3_eV_of_the_conduction_band_bottom_percent": {"C 2p": 78, "N 2p": 14, "I 5p": 3, "the rest": 4}, "shares_of_the_highest_filled_state_percent": {"I 5p": 51, "C 2p": 40, "N 2p": 8, "the rest": 1}, "shares_of_the_lowest_empty_state_percent": {"C 2p": 79, "N 2p": 12, "I 5p": 3, "the rest": 5}}, "structure": {"cell": {"a": 14.077, "b": 4.169, "c": 15.346, "beta": 119.94}, "sites": [["C", "4e", 0.0639, 0.2102, 0.1215], ["C", "4e", 0.0812, 0.1253, 0.2171], ["C", "4e", 0.1401, 0.1101, 0.6122], ["C", "4e", 0.173, 0.2292, 0.3024], ["C", "4e", 0.236, 0.499, 0.1983], ["C", "4e", 0.2517, 0.0792, 0.7956], ["C", "4e", 0.3193, 0.6847, 0.1963], ["C", "4e", 0.4081, 0.7182, 0.7852], ["C", "4e", 0.4141, 0.6954, 0.3765], ["H", "4e", -0.01, 0.1298, 0.0552], ["H", "4e", 0.0214, -0.0225, 0.2229], ["H", "4e", 0.128, 0.0503, 0.5386], ["H", "4e", 0.188, 0.1665, 0.3768], ["H", "4e", 0.4734, 0.5759, 0.787], ["H", "4e", 0.4845, 0.7273, 0.947], ["N", "4e", 0.3398, 0.522, 0.3828], ["I", "4e", 0.3143, 0.6828, 0.5613]], "relaxed_in": "r²SCAN+rVV10", "starting_structure": "a measured one from the Crystallography Open Database"}, "ground_state": {"method": "r²SCAN+rVV10", "program": "our DFT code", "energy_above_hull_meV_per_atom": 277, "magnetic_order": "none"}, "notes_on_the_results": {"notes": ["What a shell has below the lowest energy that is counted, as in the 2s bands of N, O and F, is left out, so its count can be short. That limit may run through a band here, so the marks and centres of H 1s may depend on it.", "The remaining notes are on the crystal's structure and ground state.", "Its volume ends 6% smaller than in the measured structure from which it began. The calculation leaves out thermal and zero-point expansion."]}, "run_times": {"this_property": ["Our DFT code, r²SCAN+rVV10 single point with density of states (68 atoms, 54 k-points, 325-point k-mesh for the density of states): 3.8 min on 16 vCPUs (Intel Xeon)."]}}